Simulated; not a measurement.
{"formula": "Ca5Ge3O11", "space_group": "P-1", "property": "a calculation that gave no result", "of": {"calculation": "band gap's change with temperature"}, "method": {"name": "the non-adiabatic theory of Allen, Heine and Cardona, with r²SCAN's electrons and harmonic phonons from displaced atoms in a supercell", "program": "VASP 6.6.1, and our DFT code for the ground state and the response to a field"}, "notes": ["The remaining notes are on the crystal's structure and ground state.", "The gap in r²SCAN is typically 20 to 30% too narrow, by our tests."], "structure": {"cell": {"a": 6.96, "b": 6.981, "c": 11.019, "alpha": 85.45, "beta": 84.47, "gamma": 77.53}, "sites": [["Ca", "2i", 0.0032, 0.0325, 0.2431], ["Ca", "2i", 0.0747, 0.4506, 0.7536], ["Ca", "2i", 0.2887, 0.7009, 0.0044], ["Ca", "2i", 0.318, 0.6743, 0.4931], ["Ca", "2i", 0.4596, 0.0947, 0.7681], ["Ge", "2i", 0.1939, 0.1828, 0.4636], ["Ge", "2i", 0.2059, 0.2142, 0.0159], ["Ge", "2i", 0.4542, 0.4263, 0.2675], ["O", "2i", 0.0107, 0.6859, 0.8946], ["O", "2i", 0.0251, 0.7118, 0.6051], ["O", "2i", 0.1319, 0.1533, 0.8766], ["O", "2i", 0.1645, 0.1579, 0.621], ["O", "2i", 0.248, 0.5779, 0.2117], ["O", "2i", 0.2834, 0.9664, 0.3873], ["O", "2i", 0.2924, 0.9941, 0.1025], ["O", "2i", 0.3658, 0.3414, 0.4237], ["O", "2i", 0.3742, 0.3612, 0.9633], ["O", "2i", 0.3991, 0.7788, 0.7956], ["O", "2i", 0.4085, 0.4274, 0.6696]], "relaxed_in": "r²SCAN", "starting_structure": "a measured one from the Crystallography Open Database"}, "ground_state": {"method": "r²SCAN", "program": "our DFT code", "energy_above_hull_meV_per_atom": 10, "magnetic_order": "none"}, "notes_on_the_results": {"notes": ["In r²SCAN a phonon branch is imaginary or nearly so between the wave vectors that were calculated. Either the crystal is close to a distortion or the interpolation fails, and harmonic averages can't be trusted. A second run, in a wider supercell, could outlast the 20 hours that a run is given here."]}, "run_times": {"this_calculation": ["Our DFT code, r²SCAN single point (38 atoms, 18 k-points): 9 s on 16 vCPUs (AMD EPYC).", "Our DFT code, r²SCAN DFPT permittivity and Born charges with their ground state (38 atoms, 18 k-points, further k-points of its own for the field's response): 39 s on 16 vCPUs (AMD EPYC).", "The learned potential PET-OMAD, relaxation, and quasi-harmonic phonons in supercells (38-atom unit cell): 10 min on 16 vCPUs (AMD EPYC).", "Our DFT code, r²SCAN single point, 7 runs (38 atoms, 90 k-points): 18 to 36 s each on 16 vCPUs (AMD EPYC), summing to 3.5 min.", "Our DFT code, r²SCAN single point with band energies, 7 runs (38 atoms, 18 k-points): from 14 s (bands at 36 k-points) to 30 s (bands at 44 k-points) on 16 vCPUs, summing to 2.5 min.", "The learned potential PET-MAD, relaxation, and quasi-harmonic phonons in supercells (38-atom unit cell): 19 min on 16 vCPUs (AMD EPYC)."]}}